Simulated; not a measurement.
{"formula": "CuInSeS", "space_group": "I2_12_12_1", "property": "dielectric response", "method": {"name": "r²SCAN perturbation theory, at 0 K", "program": "dft", "known_error": "In our tests against measurements, in r²SCAN, electronic permittivities were typically 5% off (81 crystals)."}, "notes": ["The remaining notes are on the crystal's structure and ground state.", "r²SCAN puts Cu's and Ag's filled d levels too high, so such a compound's gap is typically 0.6 to 1.1 eV too narrow, and can close."], "caution": "Some of these results are doubtful; see the notes after them.", "structure": {"cell": {"a": 5.653, "b": 5.663, "c": 11.411}, "sites": [["Cu", "4c", 0, 0.25, 0.14], ["In", "4c", 0, 0.25, 0.6274], ["Se", "4b", 0.25, 0.4639, 0], ["S", "4a", 0.2275, 0, 0.25]], "relaxed_in": "r²SCAN", "starting_structure": "a calculated one from the Materials Project"}, "values": {"static_permittivity": null, "electronic_permittivity": null, "ionic_permittivity": null, "refractive_index": null, "principal_refractive_indices": null, "birefringence": null, "reflectance_below_the_gap": null, "electronic_polarisability_Å3_per_formula_unit": null, "static_permittivity_tensor": null, "electronic_permittivity_tensor": null, "born_charges_e": null, "infrared_active_frequencies_cm-1": null, "permittivity_that_each_adds": null, "other_optical_frequencies_cm-1": null, "highest_polar_longitudinal_frequency_cm-1": null}, "ground_state": {"method": "r²SCAN", "program": "dft", "energy_above_hull_meV_per_atom": 5, "magnetic_order": "none"}, "notes_on_the_results": {"notes": ["The k-mesh may be coarse for the vibrations. It wasn't refined further, since a small error in their forces would change the static permittivity by under 4%.", "The numbers that follow are only as calculated, and are too unsure to count as results. In r²SCAN the least direct gap is only 0.20 eV, which is too small for us to rely on the response to a field. The response to a field didn't converge with the k-points. The DFT code puts the error of ε∞ at 0.89.", "Electronic permittivity ε∞, with the ions held: 10.65 along a, 10.89 along b and 10.56 along c, with a mean of 10.70. Well below the gap and above the vibrations, the mean gives a refractive index of 3.271, and the birefringence is 0.050. The least direct gap is only 0.20 eV in r²SCAN, whose gaps are usually too narrow, so the electronic permittivity and the figures that follow from it may be too large. In our tests r²SCAN's ε∞ was 7% above measurement in GaAs, but 29% in Cu₂O, whose band edge has d states.", "Born charges in e, as means over directions: Cu +0.98, In +2.89, Se −1.84 (principal values −2.67, −1.61 and −1.23), S −2.03 (principal values −2.97, −1.75 and −1.38).", "Static permittivity, with the ions free and the cell held: 13.4 along a, 13.7 along b and 14.1 along c, with a mean of 13.7. Of the 3.02 that the ions add to the mean permittivity, 0.44 comes from the vibration at 206 cm⁻¹ (kinetic energy 49% Se and 48% In), 0.37 from that at 170 cm⁻¹ (69% Se and 28% Cu) and 0.34 from that at 198 cm⁻¹ (80% Se and 17% In). The lowest vibration that adds 0.1 or more is at 162 cm⁻¹ (66% Se and 30% Cu), and adds 0.29. The polar vibrations' mean frequency, weighted by what each adds and taken over inverse squares, is 185 cm⁻¹. That leaves out those under 71 cm⁻¹, which together add only 0.03.", "Optical vibrations at Γ, without the longitudinal shift, run from 62 to 300 cm⁻¹, and number 21. The lowest optical vibration's kinetic energy is 59% Cu, 20% In and 14% Se, and the highest one's 93% S. With the field that a long polar wave brings, the highest frequency in any direction is 312 cm⁻¹."]}, "run_times": {"this_property": ["r²SCAN DFPT Γ-point phonons, permittivity and Born charges with their ground state (8 atoms, 200 k-points, 8,400-point non-uniform k-mesh for the field's response in a reduced basis): 34 min on 32 vCPUs (AMD EPYC).", "r²SCAN DFPT permittivity and Born charges with their ground state (8 atoms, 864 k-points): 2.2 h on 32 vCPUs (AMD EPYC).", "Together these used 89 vCPU-hours."]}}